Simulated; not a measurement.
{"formula": "SrTiGeO5", "space_group": "P2_1/c", "property": "orbital make-up of the electronic states", "method": {"name": "r²SCAN, with Löwdin's projections of the states", "program": "our DFT code", "known_error": "In our tests on 61 crystals, our DFT code and VASP agreed within 0.05 eV on a centre and 1 point on a share nine times in ten, but another choice of orbitals often changes a share by 10 to 60% of itself, and typically moves a centre by 0.1 eV, or by 0.3 for an early metal's d and 0.7 for a metal's p."}, "notes": ["Our DFT code projects the states on free atoms' orbitals, made orthogonal by Löwdin's method, and our own script averages over energy, so counts and shares are approximate.", "A shell's centre is the mean energy of the middle 80% of its filled states, over all its element's atoms, and its marks are the means around their 10% and 90% points. Its count includes its share of the bonds, so a formally empty shell has one too.", "What a shell has below the lowest energy that is counted, as in the 2s bands of N, O and F, is left out, so its count can be short.", "Energies are from the valence-band top, and states are counted down to −12 eV, or −17 for Ge 4s. A shell may have gaps between its marks, so its centre is a mean and needn't be a level. Weight in a distant band can pull a mark far out, and the centre too.", "The shares of the highest filled and the lowest empty state are means over any states that are degenerate with them. Those within 0.3 eV can differ, since a flatter band nearby can outweigh that state.", "The rest of the states lies in shells that aren't named, such as most elements' outer s, or in no orbital, as between the atoms. Most metals' empty p shells aren't projected on, so their neighbours' counts and shares take in part of that weight.", "The empty d shell of Sr is projected on for the shares, and not for the counts.", "The d shell of Sr is wide enough to take in part of the neighbours' states, so its weight in the filled states can be too high.", "The remaining notes are on the crystal's structure and ground state.", "In a wide-gap oxide of Ti, V, Nb, Ta, Mo or W, the gap in r²SCAN is typically 0 to 15% below the measured edge of absorption, by our tests."], "values": {"filled_shells": {"Ti 3d": {"electrons_per_atom": 1.9, "centre_eV": -2.78, "lower_mark_eV": -4.5, "upper_mark_eV": -1.0}, "Ge 4s": {"electrons_per_atom": 0.5, "centre_eV": -6.74, "lower_mark_eV": -7.0, "upper_mark_eV": -6.1}, "Ge 4p": {"electrons_per_atom": 1.0, "centre_eV": -3.86, "lower_mark_eV": -4.4, "upper_mark_eV": -2.0}, "O 2p": {"electrons_per_atom": 5.0, "centre_eV": -2.0, "lower_mark_eV": -4.5, "upper_mark_eV": -0.4}}, "shares_within_0.3_eV_of_the_valence_band_top_percent": {"O 2p": 94, "Ti 3d": 3, "Sr 4d": 1, "the rest": 2}, "shares_within_0.3_eV_of_the_conduction_band_bottom_percent": {"Ti 3d": 84, "O 2p": 8, "Ge 4s": 3, "Ge 4p": 2, "Sr 4d": 1, "the rest": 3}, "shares_of_the_highest_filled_state_percent": {"O 2p": 94, "Ti 3d": 4, "Sr 4d": 1, "the rest": 1}, "shares_of_the_lowest_empty_state_percent": {"Ti 3d": 81, "O 2p": 7, "Ge 4s": 7, "Sr 4d": 1, "the rest": 4}}, "structure": {"cell": {"a": 6.801, "b": 9.08, "c": 7.228, "beta": 113.48}, "sites": [["Sr", "4e", 0.2529, 0.0792, 0.2453], ["Ti", "4e", 0.2491, 0.7476, 0.988], ["Ge", "4e", 0.2489, 0.0635, 0.7482], ["O", "4e", 0.0546, 0.1842, 0.5843], ["O", "4e", 0.1499, 0.5457, 0.393], ["O", "4e", 0.2516, 0.6911, 0.7504], ["O", "4e", 0.3461, 0.5439, 0.1008], ["O", "4e", 0.4438, 0.1819, 0.9162]], "relaxed_in": "r²SCAN", "starting_structure": "a calculated one from the Materials Project"}, "ground_state": {"method": "r²SCAN", "program": "our DFT code", "energy_above_hull_meV_per_atom": 0, "magnetic_order": "none"}, "run_times": {"this_property": ["Our DFT code, r²SCAN single point with density of states, 2 runs (32 atoms, 48 k-points, 486-point k-mesh for the density of states): 81 to 84 s each on 16 vCPUs (AMD EPYC).", "Of these, the runs added for the analysis of the shells (methods run: r²SCAN) used 22 vCPU-minutes.", "Of these, the runs added for the analysis of the band edges (methods run: r²SCAN) used 22 vCPU-minutes.", "A calculation may also rest on runs that weren't added for it."]}}